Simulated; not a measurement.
{"film": "amorphous Ga₂O₃", "defect": "one added H", "method": "Plane-wave PAW DFT in VASP 6.6.1, with the potentials In_d, Ga_d_GW, Zn, O and H, at 450 eV, in a periodic amorphous cell of about 72 metal atoms, made self-consistent at the one k-point (¼, ¼, ¼). Each run begins with a rough one in PBEsol, which in a charged cell gives a BRMIX warning, as it starts from neutral atoms. Every run is a single point at a structure that r²SCAN relaxed in our DFT code, in a cell that a learned potential had quenched. A defect's structure is a minimum from a search about one site. It needn't be the lowest there, nor its charge the stable one. The cell has one defect for about 100 O, and a uniform background cancels any charge. Its O are matched to the perfect film's by the least movement, which also names any vacant site, and a distance from the defect is from the nearest of that site and its H. r²SCAN and LAK are meta-GGAs, and HSE06 is a screened hybrid. A quadrupole coupling, as NMR sees it, is C_Q = eQV_zz/h, where V_zz is the largest principal value in size of the electric field gradient at the nucleus, with the atoms at rest and no spin. η is that tensor's asymmetry, from 0 to 1, and near 1 the sign of C_Q means little. Q is 2.85783 for ²H, −25.58 for ¹⁷O, 772 for ¹¹⁵In, 107 for ⁷¹Ga and 122 for ⁶⁷Zn, in mb (Pyykkö, Mol. Phys. 116, 1328, 2018), the last good to 8%. The cores are frozen, so their polarisation is left out. The atoms described are any H, any hydroxyl's O, the nearest metal to any H on metal and, where electrons are trapped, the nearby metal or pair of metals whose spheres gain most s electrons in r²SCAN. Beside an H, those must also match the metals that hold the electrons in our DFT code. If that leaves no O or no metal, the most changed one is added, which is that within 4 Å whose 1s level the defect moves most, up or down. In, Ga and Zn count as bonded to O within 2.65, 2.35 and 2.5 Å, and to H within 2.45, 2.2 and 2.25, and H to O within 1.3.", "film's_making": "The film is modelled by 8 cubic, periodic and stoichiometric cells of 180 atoms, with no surface and no hydrogen of their own. A learned potential cooled each from a melt, at 10 K/ps from 1,900 to 700 K, at no pressure. r²SCAN relaxed the cells to zero pressure, though a cube keeps a shear stress of about 1 GPa, and aged them: it put a vacancy (neutral, and +2) or a proton at each O, or a hydride beside each metal atom, relaxed, undid that and relaxed again, and kept any form that was over 0.04 eV lower with no O–O or metal–metal bond. A wider search can still find lower ones. A sputtered or ALD film isn't made so, and its structure may differ.", "known_errors": "Against PySCF's r²SCAN with all electrons in 11 small molecules, the gradients at In, Ga and Zn were on average 10 to 12% too small with the usual potentials, and 2 to 4% with semicore ones, which free the next s and p shells. With either they were about 4% too small at O, and 3% too large at H. In four cells of amorphous InGaZnO₄, semicore potentials raised In's by 10%, Ga's by 9% and Zn's by 4%. No value here is corrected for that. In five defects' cells with the usual potentials, a cutoff of 600 eV or four k-points moved an element's in r²SCAN by under 1% on average. No larger cell was tried, and no second code has repeated a film.", "lab_check": "Against seven measured couplings of Zn, Ga and O in crystalline oxides and hydroxides, r²SCAN's median miss was 20%, which misses our bar of 15%, LAK's 20% and HSE06's 18%. r²SCAN's were 20 to 26% too small at three Ga, 43% at the one Zn, and up to 17% too large at three O. With semicore potentials, which we tried afterwards, its median miss was 18%. We found none at In or H, or in a film.", "series": "Quadrupole couplings: added H atoms in amorphous Ga₂O₃", "cell": {"name": "cell 1, site 80", "atoms_with_no_defect": "Ga72 O108", "side_Å": 12.95, "film's_density_g/cm³": 5.26}, "charge": "−1", "hydrogen_is": "a hydroxyl", "atoms_within_4_Å_of_the_defect_or_described_below,_by_their_numbers_in_this_cell,_xyz_in_Å": "H 180: 0.00 0.00 0.00; O 170: -0.03 -1.00 0.04; O 151: -0.04 1.48 -0.53; Ga 18: -1.24 -1.85 -1.26; Ga 53: -1.21 1.24 -1.97; Ga 5: 0.46 -1.91 1.94; Ga 71: 1.62 -2.10 -0.77; Ga 25: 1.75 1.63 -1.64; Ga 22: -0.48 2.88 0.61; O 152: -2.17 -0.38 -2.05; O 159: 2.50 -0.64 -1.57; O 82: 0.46 -2.07 -2.24; O 88: 0.61 0.85 -2.96; O 104: -1.22 -1.13 2.74; O 175: 0.78 2.50 1.91; O 166: 2.81 1.79 -0.18; O 164: 0.74 -3.22 0.49; O 80: -2.32 -2.57 0.11; Ga 31: 2.32 -0.39 2.56; Ga 42: 1.42 -0.77 -3.34; O 155: -2.47 2.52 -1.20; O 100: -2.20 2.86 1.34", "about_this_form": ["Its H is bonded as at charge +1, and metals nearby trap the two further electrons. Except in Ga-rich films with no In, such forms nearly always lie over their site's form at +1 in HSE06, even with the Fermi level at the conduction edge."], "nuclei": [{"nucleus": "²H of atom 180", "is": "a hydroxyl's H", "neighbours_(and_how_many_O_each_metal_has)": "nearest O at 1.001 and 1.58 Å; its O has Ga at 1.97 Å (5 O), Ga at 2.14 Å (5 O), Ga at 2.16 Å (4 O)", "C_Q_MHz": {"r²SCAN": 0.186, "LAK": 0.183, "HSE06": 0.186}, "η": {"r²SCAN": 0.07, "LAK": 0.07, "HSE06": 0.07}}, {"nucleus": "¹⁷O of atom 170", "is": "a hydroxyl's O", "neighbours_(and_how_many_O_each_metal_has)": "Ga at 1.97 Å (5 O), Ga at 2.14 Å (5 O), Ga at 2.16 Å (4 O); H at 1.001 Å", "from_the_defect_Å": 1.0, "in_the_perfect_film": "Ga at 1.86 Å (4 O), Ga at 1.87 Å (4 O), Ga at 1.90 Å (4 O)", "moved_from_there_Å": 2.01, "in_the_perfect_film_in_r²SCAN": {"C_Q_MHz": 6.4, "η": 0.41}, "C_Q_MHz": {"r²SCAN": 3.79, "LAK": -3.99, "HSE06": 3.87}, "η": {"r²SCAN": 0.99, "LAK": 0.88, "HSE06": 1.0}}, {"nucleus": "⁷¹Ga of atom 31", "is": "a metal with a share of the trapped electrons", "neighbours": "O at 1.88, 1.90 and 1.91 Å; nearest metal Ga at 2.49 Å", "from_the_defect_Å": 3.48, "in_the_perfect_film": "O at 1.83, 1.84, 1.85 and 1.87 Å; nearest metal Ga at 3.07 Å", "moved_from_there_Å": 0.21, "s_electrons_gained_in_r²SCAN": 0.12, "in_the_perfect_film_in_r²SCAN": {"C_Q_MHz": -13.7, "η": 0.61}, "C_Q_MHz": {"r²SCAN": -25.0, "LAK": -26.2, "HSE06": -26.3}, "η": {"r²SCAN": 0.53, "LAK": 0.5, "HSE06": 0.51}}, {"nucleus": "⁷¹Ga of atom 5", "is": "a metal with a share of the trapped electrons", "neighbours": "O at 1.96, 1.98, 2.01 and 2.16 Å; nearest metal Ga at 2.49 Å", "from_the_defect_Å": 2.76, "in_the_perfect_film": "O at 1.82, 1.87, 1.87 and 1.90 Å; nearest metal Ga at 3.02 Å", "moved_from_there_Å": 0.49, "s_electrons_gained_in_r²SCAN": 0.06, "in_the_perfect_film_in_r²SCAN": {"C_Q_MHz": 16.6, "η": 0.6}, "C_Q_MHz": {"r²SCAN": -12.0, "LAK": -13.2, "HSE06": -12.8}, "η": {"r²SCAN": 0.4, "LAK": 0.4, "HSE06": 0.41}}], "other_atoms_within_4_Å": {"columns": "the atom (and its neighbours), its distance from the defect in Å, C_Q in MHz in the perfect film in r²SCAN, the same here in r²SCAN, LAK and HSE06, and η here in r²SCAN", "rows": ["O 151 (Ga3) 1.58 4.35 3.41 3.20 3.52 0.83", "Ga 18 (5 O, was 4 O) 2.56 -17.0 15.4 15.5 15.7 0.29", "Ga 53 (5 O) 2.62 -21.7 -17.2 -17.4 -17.8 0.67", "Ga 71 (5 O, was 4 O) 2.76 10.6 18.4 18.5 19.1 0.95", "Ga 25 (5 O, was 6 O) 2.90 -24.5 -26.0 -26.4 -26.9 0.08", "Ga 22 (4 O) 2.98 -13.9 -10.9 -10.9 -11.3 0.43", "O 152 (Ga3) 3.01 6.38 6.65 6.21 6.85 0.37", "O 159 (Ga3, was Ga4) 3.02 -2.23 -3.41 -3.27 -3.52 0.76", "O 82 (Ga4, was Ga3) 3.09 5.44 1.96 -1.87 2.06 0.94", "O 88 (Ga4) 3.14 2.64 2.77 2.63 2.91 0.87", "O 104 (Ga3) 3.21 6.26 6.73 6.39 6.89 0.54", "O 175 (Ga3) 3.24 5.51 5.59 5.22 5.78 0.20", "O 166 (Ga3) 3.33 4.92 5.20 4.88 5.39 0.17", "O 164 (Ga3) 3.34 -4.20 4.52 4.24 4.74 0.86", "O 80 (Ga3) 3.47 4.41 5.76 5.45 5.90 0.39", "Ga 42 (5 O) 3.71 14.2 13.1 13.2 13.6 0.40", "O 155 (Ga3) 3.73 3.75 3.70 3.38 3.94 0.72", "O 100 (Ga3) 3.85 6.06 6.15 5.73 6.36 0.30"]}, "run_times": ["r²SCAN ground state, with core levels and field gradients, in VASP, 2 runs (180 to 181 atoms): 492 to 758 s each on 16 vCPUs (AMD EPYC).", "LAK ground state, with core levels and field gradients, in VASP (181 atoms): 793 s on 16 vCPUs (Intel Xeon).", "HSE06 ground state, with core levels and field gradients, in VASP (181 atoms): 4,256 s on 16 vCPUs (Intel Xeon)."]}